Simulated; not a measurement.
{"formula": "MgCdGeCl6", "space_group": "P4_2nm", "property": "spin–orbit splittings at the band edges", "method": {"name": "r²SCAN with spin–orbit coupling", "program": "dft", "known_error": "In our tests on 11 semiconductors with no atom heavier than tellurium, r²SCAN's split-off energies were typically 5% under the measured ones (in Carrier and Wei, arXiv:cond-mat/0403409), while its gaps are usually too narrow, and its spin splittings have had only one test against measurement (Sakano et al., arXiv:1205.3005)."}, "notes": ["The bands, and so the gap, were made self-consistent with spin–orbit coupling, with no atom moved.", "Coordinates of k are in the reciprocal axes of the conventional cell.", "The remaining notes are on the crystal's structure and ground state.", "The gap of a halide in r²SCAN+rVV10 is typically 25 to 35% too narrow, by our tests."], "structure": {"cell": {"a": 6.116, "c": 11.626}, "sites": [["Mg", "2a", 0, 0, 0], ["Cd", "2a", 0, 0, 0.3342], ["Ge", "2a", 0, 0, 0.6677], ["Cl", "4c", 0.1923, 0.1923, 0.1608], ["Cl", "4c", 0.1944, 0.1944, 0.8412], ["Cl", "4c", 0.2079, 0.2079, 0.4974]], "relaxed_in": "r²SCAN+rVV10", "starting_structure": "a calculated one from the Alexandria database"}, "values": {"r²SCAN_gap_without_the_coupling_eV": 3.64, "r²SCAN_gap_with_the_coupling_eV": 3.61, "valence_top_at": "R", "conduction_bottom_at": "near k = (0.27, 0.27, 0)", "valence_spin_splitting_meV": 0, "valence_spin_splitting_coefficient_α_eV_Å": "under 0.05", "conduction_spin_splitting_meV": 46}, "ground_state": {"method": "r²SCAN+rVV10", "program": "dft", "energy_above_hull_meV_per_atom": 55, "magnetic_order": "none"}, "notes_on_the_results": {"notes": ["Without the coupling, neither edge is a threefold level that lies clear of the other bands, so no split-off energy is given.", "Spins at the valence edge: the band's two branches lie within 1 meV of each other. Near R they have no splitting that is linear in k, or one with a coefficient under 0.05 eV Å. The fit gives about 0.040, which is too small to be resolved here.", "Spins at the conduction edge: the band's two branches lie 46 meV apart. The edge is a valley away from the k-points at which time reversal makes them meet, so it has no linear coefficient."]}, "run_times": {"this_property": ["r²SCAN single point, 2 runs (18 atoms): 19 s (32 k-points) and 36 s (100 k-points) on 4 vCPUs (Intel Xeon).", "r²SCAN single point with band energies, 2 runs (18 atoms, 32 k-points): 6 s (bands at 31 k-points) and 12 s (bands at 26 k-points) on 16 vCPUs.", "r²SCAN single point with band energies (18 atoms, 32 k-points, bands at 8 k-points): 26 s on 4 vCPUs (Intel Xeon).", "r²SCAN+SOC single point with band energies (18 atoms, 32 k-points, with a search for the band edges over many further k-points): 3.2 min on 16 vCPUs (Intel Xeon).", "Together these used 61 vCPU-minutes."]}}